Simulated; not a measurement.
{"formula": "Ag2In2Te3S", "space_group": "C2", "property": "point defect", "of": {"defect": "In vacancy"}, "method": {"name": "r²SCAN+rVV10 supercell at one k-point, searched from several starting structures in PBEsol, corrected for its size, and set against HSE06's band edges", "program": "VASP 6.6.1, with our DFT code for the band edges and the permittivity, and pydefect 0.10.1 for the correction", "known_error": "This sort of defect wasn't checked systematically, but donors' levels deeper than 0.1 eV were 0.4 eV from measured ones on average, and anion vacancies' 0.6 eV; formation energies were 0.5 eV off for Schottky and Frenkel pairs, nearly all in halides, and a like calculation of neutral oxygen vacancies was 0.8 eV off."}, "notes": ["Charges from +1 to −3 were calculated, in a supercell of 48 atoms whose images lie 11.8 Å apart. There, at one mean-value k-point, away from Γ, VASP relaxed 37 defect structures with PBEsol, and then, with r²SCAN+rVV10, the best at each charge that the defect held. A relaxation stops, often at its first step in the second functional, once it is predicted to gain under 4 meV more in the first or 8 meV in the second, and that gain is counted. One that runs out of steps may have up to 50 meV left. The size correction (after Kumagai and Oba) uses a static permittivity of 11.6 to 12.4 by axis.", "The remaining notes are on the crystal's structure and ground state.", "r²SCAN+rVV10 puts Cu's and Ag's filled d levels too high, so such a compound's gap is typically 0.6 to 1.1 eV too narrow, and can close.", "With spin–orbit coupling a gap in r²SCAN+rVV10 is usually too narrow, so it needn't be nearer the real one than the gap without."], "caution": "Some of these results are doubtful; see the notes after them.", "values": {"host_band_gap_eV": 1.06, "stable_charges": [1, -1, -3], "further_charges_may_be_stable": true, "transition_levels": [{"charges": "+1/-1", "above_valence_band_eV": 0.17, "below_conduction_band_eV": 0.89}, {"charges": "-1/-3", "above_valence_band_eV": 0.9, "below_conduction_band_eV": 0.16}], "formation_energy_with_fermi_level_at_valence_band_top_eV": {"+1": 1.82, "0": 2.0, "-1": 2.16, "-2": 3.15, "-3": 3.96}, "formation_energy_with_fermi_level_in_mid_gap_eV": 1.63, "growth_for_these_energies": {"favours_the_defect": "most", "chemical_potentials_from_elements_at_0_K_eV": {"In": -1.18}, "in_equilibrium_with": ["the phases into which the crystal would decompose, in its place", "elemental Te", "solid Ag₂Te from the Materials Project", "solid AgInTe₂ from the Materials Project"]}, "opposite_growth": {"chemical_potentials_from_elements_at_0_K_eV": {"In": -0.81}, "in_equilibrium_with": ["the phases into which the crystal would decompose, in its place", "elemental Ag", "solid Ag₂Te from the Materials Project", "solid AgInTe₂ from the Materials Project"], "adds_to_formation_energy_eV": 0.37}, "capture_of_a_carrier": {"charge_before": -3, "captures": "hole", "zero_phonon_line_eV": 0.81, "relaxation_energy_eV": 0.13, "mean_phonon_energy_meV": null, "huang_rhys_factor": null, "classical_barrier_to_nonradiative_capture_eV": null, "emission_peak_if_radiative_eV": 0.68, "emission_width_at_300_K_eV": 0.19}}, "structure": {"cell": {"a": 13.753, "b": 6.366, "c": 6.272, "beta": 116.12}, "sites": [["Ag", "4c", 0.1113, 0, 0.8247], ["In", "4c", 0.1216, 0.4691, 0.3816], ["Te", "2a", 0, 0.735, 0], ["Te", "4c", 0.248, 0.2225, 0.2353], ["S", "2b", 0, 0.2532, 0.5]], "relaxed_in": "r²SCAN+rVV10", "starting_structure": "a calculated one, made by putting other elements into a structure from the Materials Project or the Crystallography Open Database and relaxing it with the learned potential PET-OMat"}, "ground_state": {"method": "r²SCAN+rVV10", "program": "our DFT code", "energy_above_hull_meV_per_atom": 22, "magnetic_order": "none"}, "notes_on_the_results": {"notes": ["Aligned by the mean electrostatic potential, HSE06's valence-band top lies 0.29 eV below r²SCAN+rVV10's, and its conduction-band bottom 0.18 eV above r²SCAN+rVV10's, whose gap is 0.59 eV with the supercell's settings. These values leave out spin–orbit coupling, which narrows the ground state's gap by 0.11 eV. Unless it is said below, a deep level stays put while those edges move, so its depth changes by that edge's shift.", "The level (+1/−1) takes more than one electron at once, but there the charge 0 lies 0.01 eV higher, so near that a negative U isn't shown. The level (−1/−3) takes more than one electron at once, but there the charge −2 lies 0.09 eV higher, so near that a negative U isn't shown.", "At a charge of −3, its nearest S (at first 2.52 Å away) moves about 0.1 Å inwards, and its 3 nearest Te (at first 2.79 Å away) move about 0.4 Å inwards. At a charge of −1, one Te atom nearby moves 1.0 Å towards the site, and then has 1 Ag at 2.74 Å, 1 In at 2.85 Å and 1 Te at 2.88 Å, while one other Te atom moves 0.8 Å towards the site. At a charge of +1, one Te atom nearby moves 2.0 Å towards the site, and then has 2 Te at 2.86 Å, 1 In at 3.06 Å and 1 S at 3.35 Å.", "These energies put the crystal 22 meV per atom above its competing phases of other formulas, which is within the functional's error, so it is taken as level with them, which narrows the chemical potentials' range or fixes them.", "At a charge of −3 the defect can capture a hole from the valence-band top, which frees 0.81 eV. The atoms then move, by 3.4 amu^½ Å in mass-weighted distance, and give 0.13 eV to phonons, so the emission peaks at 0.68 eV. Of that relaxation, 0.06 eV is the correction for the cell's size, mostly for the ions' polarisation beyond it. The motion and its forces are only those within the cell. They relax too little within the cell for the phonons' energy to be told from noise, but by a classical estimate the band is 0.19 eV wide at half its height at 300 K. As it came, that energy is 15 meV, for a Huang–Rhys factor of 8.6, which is only for information. The two states' parabolas cross 0.91 eV up, which is the classical barrier to capture without light. Any error in HSE06's gap passes into these energies. This capture is at the level (−2/−3), 0.81 eV above the valence-band top and 0.25 eV below the conduction-band bottom. That isn't among the levels above, since the state at a charge of −2 misses being stable by 0.09 eV where it comes nearest. In that state, with one unpaired electron and 44% of the atoms' spin on two Te, its nearest S (at first 2.52 Å away) moves about 0.1 Å inwards, and its 3 nearest Te (at first 2.79 Å away) move about 0.4 Å inwards. With so little relaxation the barrier can't be told from noise either. In our tests in GaN, this method's emission peaks were 0.15 to 0.9 eV too low.", "At a charge of −1 or above, the vacancy's holes can bond the anions around it in many ways. So further starting structures brought those anions together, or moved one towards the empty site. The most promising new structures, if any, were also relaxed in r²SCAN+rVV10, and count where it finds them clearly lower. A still lower one isn't ruled out. That near the conduction-band bottom, and at so high a charge, (−1/−3) may not lie in the gap at all, given the error of the correction for the cell's size.", "The size correction reaches 1.9 eV, so the energy at a charge of −3 is less sure. The level (−1/−3) lies inside r²SCAN's own conduction band, and would leave the gap if it moved with that edge to HSE06's. Only the nearest neighbours are listed, so longer bonds may be left out."]}, "run_times": {"this_property": ["Our DFT code, r²SCAN single point, 2 runs (8 atoms): 9 s (36 k-points) and 50 s (147 k-points) on 4 vCPUs.", "Our DFT code, r²SCAN single point with band energies, 3 runs (8 atoms): from 18 s (96 k-points, bands at 5 k-points) to 88 s (96 k-points, bands at 141 k-points) on 4 vCPUs, summing to 2.1 min.", "Our DFT code, HSE06 single point with band energies (8 atoms, 60 k-points, bands at 1 k-point): 2.1 min on 16 vCPUs (AMD EPYC).", "Our DFT code, HSE06 single point (8 atoms, 60 k-points): 2.0 min on 16 vCPUs (AMD EPYC).", "Our DFT code, r²SCAN DFPT Γ-point phonons, permittivity and Born charges with their ground state (8 atoms, 147 k-points, further k-points of its own for the field's response): 9.1 min on 4 vCPUs (Intel Xeon 6975P-C).", "pydefect, finite-size charge corrections, 43 runs: 2 to 3 s each on 4 vCPUs, summing to 1.7 min.", "Its runs, timed or not, include those on the perfect crystal, and any on an element, but not those behind its hull of competing phases."]}}